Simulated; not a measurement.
{"formula": "Li(O2)4", "space_group": "R-3m", "property": "a calculation that gave no result", "of": {"calculation": "a sum over the Fermi surface"}, "method": {"name": "a sum over the Fermi surface, for the crystal as relaxed in r²SCAN", "program": "dft"}, "notes": ["The remaining notes are on the crystal's structure and ground state.", "r²SCAN can give a metal moments that are too large, or that the real one lacks, and can choose the wrong order."], "caution": "The crystal's structure or ground state is in some doubt; see the notes after the results.", "structure": {"cell": {"a": 5.764, "c": 11.387}, "sites": [["Li", "3a", 0, 0, 0], ["O", "6c", 0, 0, 0.4472], ["O", "18h", 0.1661, 0.8339, 0.7789]], "relaxed_in": "r²SCAN", "starting_structure": "a calculated one from the Alexandria database"}, "ground_state": {"method": "r²SCAN", "program": "dft", "energy_above_hull_meV_per_atom": 56, "magnetic_order": "ferrimagnetic", "kind_of_order_is_decided_in_this_method": false}, "notes_on_the_results": {"notes": ["The sums over the Fermi surface didn't settle. Its pockets are too small for the densest k-meshes that were used.", "The remaining notes are on the crystal's structure and ground state.", "The crystal's relaxation began in space group P1 with 9 atoms in the primitive cell, and ended within 0.03 Å of the higher symmetry of space group R-3m.", "The magnetic order is undecided, since the lowest states are too close to rank with confidence.", "The crystal's O₂ or O₃ groups have unpaired electrons, which r²SCAN spreads into a band. The superoxides of K, Rb and Cs are really insulators (Kováčik et al., 2012, arXiv:1206.1423), and this crystal may well be one too."]}, "run_times": {"this_calculation": ["r²SCAN single point with band energies, 9 runs (9 atoms, 392 k-points, spin-polarised): from 21 s (bands at 365 k-points) to 59 s (bands at 1,587 k-points) on 16 vCPUs (AMD EPYC), summing to 6.5 min.", "BoltzTraP2, band interpolation and Boltzmann transport, 3 runs (9 atoms, 3 bands): from 4 s (365 irreducible k-points) to 40 s (2,690 irreducible k-points) on 4 vCPUs (AMD EPYC), summing to 50 s.", "BoltzTraP2, band interpolation and Boltzmann transport (9 atoms, 3 bands, 7,936 irreducible k-points): 2.3 min on 32 vCPUs (Intel Xeon).", "Together these used 3.0 vCPU-hours."]}}